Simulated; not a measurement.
{"title": "Electromigration: the electrons' wind on Si as it jumps into a vacancy of TiSi2 (C49)", "method": "Plane-wave PAW DFT, at 570 eV with a Fermi–Dirac smearing of 0.1 eV and no spin–orbit coupling, in a cell of 120 sites at the cold lattice. r²SCAN relaxed this named jump's ends, from shaken starts, and its path, by a nudged elastic band of five images that also tried three routes to the side, and searched its start and top for lower electronic states. Other routes through the crystal weren't searched here. On a spline through that band, and with no further relaxation, 11 images gave self-consistent Hamiltonians on 4×4×4 k-points, which the program projected on s, p and d orbitals on 2×2×2. The highest energy is that of a parabola through the top three. The wind is from our own script, and not from that program. It sets each Hamiltonian into the infinite crystal, solves for the scattered waves at the Fermi level (broadened by 0.06 eV) to all orders, fills them as a current would with one relaxation time for all, and sums their work on the atom and its yielding neighbours. Between images it interpolates the Hamiltonians by a cubic, and takes more points of that wherever the force peaks. PBEsol, RPBE and LAK take the same path, scaled to each one's own volume of the crystal, and start from the same spin state. This is a jump in the bulk, whereas atoms in a thin line mostly move along its boundaries and faces. LAK's energies aren't given.", "our tests": "From cells of 64 sites to ones of 108 or 125, r²SCAN's K changed by 1 to 11% for the own atoms of Al, Cu and Mo, by 9 µΩ·cm (over half of a value near zero) for Rh's, and by 40% for Ni in NiAl. From about 100 sites to twice as many, it changed by 7% for that jump and by 4% for one of Al in CuAl2. Twice as many images changed it by 2% or less for Mn in Cu and Nb in Al3Nb, by 3 and 12 µΩ·cm (17% and nearly all, of values near zero) for Ir in IrAl and Rh in RhSi, and by 6 to 48% for Co in Cu, Rh, Ir, W and Co2Si, whose electronic state seems to switch on the way. A band of 11 images changed it by at most 5% in five crooked jumps, and twice the broadening raised Mo's by 11%. On unrelaxed jumps in PBEsol, a rough second route through the program's own linear response gave the force at the top within about 15% in Cu and Al and 35% in Mo. The single relaxation time is untested, and matters most where electrons and holes nearly cancel.", "lab check": "This method missed its lab check. Against 14 firmly measured effective charges times resistivities, nearly all in noble or simple metals, the main method had the wrong sign in 1 (sodium, whose cold cell distorted), and erred by a factor of 1.7 on average, with a wrong sign counted as tenfold. Against 14 less certain ones it had the wrong sign in 4, and the factor was 3.3. In transition metals its sign was wrong in 3 of 4. Most measurements include the direct force, and laboratories differ severalfold. We found none for Ru, Mo, Rh, Ir, W or a compound.", "host": {"formula": "TiSi2", "structure": "C49", "space group": "Cmcm (63)", "a, b and c in r²SCAN, Å": [3.528, 13.514, 3.565]}, "jump": {"sites": "from the Si site 4c (number 1) to the Si site 4c (number 2)", "length, Å": 3.15, "in units of a, b and c": [0.0, -0.19, 0.5], "its path, in r²SCAN": "With its copies this jump leads only along chains. By itself it then carries matter only that way, so K along the jump needn't be that of the drift."}, "result": {"about": "K is the current's work over the whole jump, divided by the jump's length, the charge e and the current density. It's negative where the atom is pushed along the electrons' flow, towards the anode, and K over the metal's resistivity is the wind's part of this jump's effective charge Z*. The field's direct force isn't in it. An element's measured Z* combines all the jumps that carry it through the crystal, and a solute's also has the flow of vacancies around it.", "the wind's coefficient K, in µΩ·cm, for a current along the jump": {"r²SCAN": -10, "PBEsol": -12, "RPBE": -1, "LAK": -17}, "K with the Fermi level 0.05 eV lower and higher, in r²SCAN": [-36, -1], "direction": "The direction is uncertain, as a value lies within 20 µΩ·cm of zero or changes sign with the Fermi level. K's real sign may be the opposite, since this method often had the wrong sign against the few, uncertain measurements in transition metals. This record's doubts may reach the sign too.", "K for other currents, over the jump's length in their direction, in r²SCAN": {"along b": 25, "along c": -85}, "the size of its mean force at 10 MA/cm², in r²SCAN, eV/µm": 0.01, "the highest energy over the start, with no current, eV": {"r²SCAN": 1.58, "PBEsol": 1.66, "RPBE": 1.47}, "rates": {"about": "The common logarithm of (kT/h) exp(−E/kT), per second, for this jump once the vacancy is there, with the highest energy as E. The prefactor is assumed, so it may be a power of ten or two off. In our tests, larger cells changed such barriers by up to 7%, or by up to about 2.5 powers of ten at 105 °C.", "105 °C": {"r²SCAN": -8.2, "PBEsol": -9.2, "RPBE": -6.7}, "400 °C": {"r²SCAN": 1.3, "PBEsol": 0.7, "RPBE": 2.1}}, "the highest energy over the end, for the jump back, eV": {"r²SCAN": 1.89, "PBEsol": 1.82, "RPBE": 1.73}}, "along the path, in r²SCAN": {"the atom's progress along the jump at each image, Å": [0.11, 0.36, 0.63, 0.93, 1.25, 1.58, 1.91, 2.23, 2.54, 2.84, 3.1], "energy at each image, eV": [0.0, 0.12, 0.39, 0.76, 1.14, 1.47, 1.57, 1.22, 0.53, -0.07, -0.31], "K in each stretch between images, µΩ·cm": [49, 4, -19, -43, -68, -28, -7, -28, 3, 59], "its nearest atoms in r²SCAN, Å": {"at the start": ["1 Si at 2.40", "1 Si at 2.43", "2 Ti at 2.57", "2 Ti at 2.58"], "at the top": ["2 Si at 2.26", "2 Ti at 2.47", "1 Si at 2.65"]}, "the whole defect's resistivity, µΩ·cm per at.%": {"by our script, with Ziman's formula, along the jump": {"at the start": 92.0, "at the middle image": 83.7}, "at the start, as a mean over directions": {"by that formula": 66.2, "by the program's own solver, in r²SCAN": 42.5}}}, "doubts": ["Some of these results are doubtful; see the notes after them."], "series": ["The electrons' wind on the host atoms in conductors for wiring"], "structures, in r²SCAN": {"crystal": {"primitive vectors, Å": [[3.5275, 0.0, 0.0], [0.0, 0.0, 3.5654], [1.7638, -6.7569, 0.0]], "atoms, Å": ["Ti 1.7638 -5.3624 2.6741", "Ti 3.5275 -1.3945 0.8914", "Si 1.7638 -0.7882 2.6741", "Si 3.5275 -5.9687 0.8914", "Si 3.5275 -3.374 2.6741", "Si 1.7638 -3.3829 0.8914"], "supercell, in primitive vectors": [[-3, -2, 1], [-3, 2, 1], [-2, -2, -1]]}, "the jump's two sites, Å": [[1.7638, -0.7882, 2.6741], [1.7638, -3.3829, 4.4568]], "the atom and its nearest at the start, from its first site": ["Si 0 -0.115 0.027", "Si 0 1.52 1.783", "Si 0 1.533 -1.755", "Ti 1.824 -0.563 1.783", "Ti -1.824 -0.564 1.784", "Ti -1.767 -0.599 -1.791", "Ti 1.767 -0.599 -1.792", "Ti 1.765 2.17 0.001", "Ti -1.765 2.17 0.001", "Si -1.691 -2.577 0.078", "Si 1.691 -2.577 0.078", "Si 0.001 -2.591 -1.761", "Si 0 -0.115 3.54", "Si 3.542 -0.001 -0.009", "Si -3.542 -0.001 -0.008", "Si 0 0.001 -3.568", "Si -0.001 4.164 0.01", "Si -3.535 1.563 1.783", "Si 3.536 1.563 1.783", "Si 3.533 1.581 -1.783", "Si -3.533 1.581 -1.783"], "the atom and its nearest at the top, from its first site": ["Si 0 -1.741 0.694", "Si 1.941 -2.639 -0.024", "Si -1.942 -2.639 -0.023", "Ti -1.861 -0.56 1.813", "Ti 1.861 -0.559 1.813", "Si 0.001 -2.577 -1.819", "Ti 0 -4.54 -0.033", "Si 0 1.321 1.589", "Ti -1.78 -0.622 -1.777", "Ti 1.78 -0.623 -1.777", "Si 0 -0.01 3.535", "Si 1.703 -2.581 3.486", "Si -1.704 -2.581 3.487", "Si 0.001 1.319 -1.579", "Si 3.552 -2.591 1.817", "Si -3.552 -2.591 1.817", "Si -1.717 -5.08 1.787", "Si 1.718 -5.08 1.787", "Si 3.526 0.027 -0.007", "Si -3.526 0.027 -0.007", "Ti 0 -4.614 3.612"]}, "notes_on_the_results": {"doubts": ["Our script's resistivity of the defect at rest is 56% above that of the program's own solver, so its models or its single relaxation time may not suit this case."]}, "run_times": ["r²SCAN relaxation of the perfect crystal (6 atoms): 19 s on 8 vCPUs (AMD EPYC).", "r²SCAN relaxations and nudged elastic band in the DFT code (119 atoms): 3,448 s on 16 vCPUs (AMD EPYC).", "r²SCAN single points along a jump, with their models in local orbitals, in the DFT code (119 atoms): 3,055 s on 32 vCPUs (Intel Xeon).", "PBEsol stresses of the perfect crystal, for its volume, in the DFT code (6 atoms): 44 s on 8 vCPUs (AMD EPYC).", "PBEsol single points along a jump, with their models in local orbitals, in the DFT code (119 atoms): 2,245 s on 32 vCPUs (Intel Xeon).", "RPBE stresses of the perfect crystal, for its volume, in the DFT code (6 atoms): 44 s on 8 vCPUs (AMD EPYC).", "RPBE single points along a jump, with their models in local orbitals, in the DFT code (119 atoms): 4,794 s on 32 vCPUs (Intel Xeon).", "LAK stresses of the perfect crystal, for its volume, in the DFT code (6 atoms): 48 s on 8 vCPUs (AMD EPYC).", "LAK single points along a jump, with their models in local orbitals, in the DFT code (119 atoms): 5,414 s on 32 vCPUs (Intel Xeon).", "r²SCAN residual resistivity in the DFT code (119 atoms): 339 s on 16 vCPUs (AMD EPYC)."]}